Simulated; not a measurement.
{"formula": "Al4Sb3As", "space_group": "P-43m", "property": "point defect", "of": {"defect": "interstitial Sb"}, "method": {"name": "r²SCAN+rVV10 supercell at one k-point, searched from several starting structures in PBEsol, corrected for its size, and set against HSE06's band edges, with the energies of the states that are stable or nearly so from a larger supercell of 96 atoms", "program": "VASP 6.6.1, with our DFT code for the band edges and the permittivity, and pydefect 0.10.1 for the correction", "known_error": "This sort of defect wasn't checked systematically, but donors' levels deeper than 0.1 eV were 0.4 eV from measured ones on average, and anion vacancies' 0.6 eV; formation energies were 0.5 eV off for Schottky and Frenkel pairs, nearly all in halides, and a like calculation of neutral oxygen vacancies was 0.8 eV off; those tests had no larger supercell."}, "notes": ["Charges from +3 to −3 were calculated, in a supercell of 48 atoms whose images lie 10.5 Å apart. There, at one mean-value k-point, away from Γ, VASP relaxed 48 defect structures with PBEsol, and then, with r²SCAN+rVV10, the best at each charge that the defect held. A relaxation stops, often at its first step in the second functional, once it is predicted to gain under 4 meV more in the first or 8 meV in the second, and that gain is counted. One that runs out of steps may have up to 50 meV left. The size correction (after Kumagai and Oba) uses a static permittivity of 11.3.", "The remaining notes are on the crystal's structure and ground state.", "Without spin–orbit coupling, a narrow gap in r²SCAN+rVV10 of a compound of Sb, Te, Hg or Tl can be too wide as well as too narrow.", "With spin–orbit coupling a gap in r²SCAN+rVV10 is usually too narrow, so it needn't be nearer the real one than the gap without."], "caution": "Some of these results are doubtful; see the notes after them.", "values": {"host_band_gap_eV": 1.42, "stable_charges": [3, 1, -1], "further_charges_may_be_stable": true, "transition_levels": [{"charges": "+3/+1", "above_valence_band_eV": 0.51, "below_conduction_band_eV": 0.91}, {"charges": "+1/-1", "above_valence_band_eV": 0.81, "below_conduction_band_eV": 0.6}], "formation_energy_with_fermi_level_at_valence_band_top_eV": {"+3": 1.66, "+2": 2.28, "+1": 2.68, "0": 3.52, "-1": 4.31}, "formation_energy_with_fermi_level_in_mid_gap_eV": 3.39, "growth_for_these_energies": {"favours_the_defect": "most", "chemical_potentials_from_elements_at_0_K_eV": {"Sb": 0.0}, "in_equilibrium_with": ["the phases into which the crystal would decompose, in its place", "elemental Sb"]}, "opposite_growth": {"chemical_potentials_from_elements_at_0_K_eV": {"Sb": -0.47}, "in_equilibrium_with": ["the phases into which the crystal would decompose, in its place", "elemental Al", "solid AlAs from the Materials Project"], "adds_to_formation_energy_eV": 0.48}, "capture_of_a_carrier": {"charge_before": -1, "captures": "hole", "zero_phonon_line_eV": 0.79, "relaxation_energy_eV": 0.12, "mean_phonon_energy_meV": 27, "huang_rhys_factor": 4.5, "classical_barrier_to_nonradiative_capture_eV": 0.91, "emission_peak_if_radiative_eV": 0.67, "emission_width_at_300_K_eV": 0.2}}, "structure": {"cell": {"a": 6.035}, "sites": [["Al", "4e", 0.2402, 0.2402, 0.2402], ["Sb", "3c", 0, 0.5, 0.5], ["As", "1a", 0, 0, 0]], "relaxed_in": "r²SCAN+rVV10", "starting_structure": "an ordered model of a disordered alloy, made by putting other elements into a structure from the Materials Project or the Crystallography Open Database and relaxing it with the learned potential PET-OMat"}, "ground_state": {"method": "r²SCAN+rVV10", "program": "our DFT code", "energy_above_hull_meV_per_atom": 25, "magnetic_order": "none"}, "notes_on_the_results": {"notes": ["Aligned by the mean electrostatic potential, HSE06's valence-band top lies 0.21 eV below r²SCAN+rVV10's, and its conduction-band bottom 0.08 eV above r²SCAN+rVV10's, whose gap is 1.13 eV with the supercell's settings. These values leave out spin–orbit coupling, which narrows the ground state's gap by 0.18 eV. Unless it is said below, a deep level stays put while those edges move, so its depth changes by that edge's shift.", "With r²SCAN+rVV10, VASP also relaxed the states that are stable or nearly so in a larger supercell, of 96 atoms whose images lie 14.8 Å apart, and corrected them likewise. That changed their energies by −0.26 eV at +3, −0.13 eV at +2, −0.02 eV at +1, +0.21 eV at 0, +0.21 eV at 0 with the hole trapped and +0.26 eV at −1. The results include those changes, while the structures, the relaxation that follows a capture and any other state's energy are the first cell's. Counting from the valence-band top, the first cell alone gave (+3/+1) at 0.39 eV; (+1/0) at 0.61 eV; (0/−1) at 0.74 eV. A still larger cell might move (+3/+1) by up to as much again, either way.", "The level (+3/+1) takes more than one electron at once (negative U), and there the charge +2 lies 0.11 eV higher. The level (+1/−1) takes more than one electron at once, but there the charge 0 lies 0.02 eV higher, so near that a negative U isn't shown.", "At a charge of −1, it has 3 Al at 2.55 to 2.73 Å and 1 As at 2.65 Å, and one As atom has moved 1.4 Å away from it. At a charge of +1, it has 4 Al at 2.67 to 2.80 Å and 1 As at 2.84 Å, and one As atom has moved 2.6 Å away from it. At a charge of +3, it has 4 Al at 2.96 Å and 6 Sb at 3.03 to 3.07 Å.", "These energies put the crystal 25 meV per atom above its competing phases of other formulas, which is within the functional's error, so it is taken as level with them, which narrows the chemical potentials' range or fixes them.", "At a charge of −1 the defect can capture a hole from the valence-band top, which frees 0.79 eV. The atoms then move, by 1.9 amu^½ Å in mass-weighted distance, and give 0.12 eV to phonons, so the emission peaks at 0.67 eV. Of that relaxation, 0.02 eV is the correction for the cell's size, mostly for the ions' polarisation beyond it. The motion and its forces are only those within the cell. By the forces that set off that motion, the phonons' mean energy is 27 meV, and so the Huang–Rhys factor is 4.5. That makes the band 0.14 eV wide at half its height in the cold, and 0.20 eV at 300 K. The two states' parabolas cross 0.91 eV up, which is the classical barrier to capture without light. Any error in HSE06's gap passes into these energies. This capture is at the level (0/−1), 0.79 eV above the valence-band top and 0.62 eV below the conduction-band bottom. That isn't among the levels above, since the state at a charge of 0 misses being stable by 0.02 eV where it comes nearest. In that state, with one unpaired electron and 58% of the atoms' spin on one Sb and one As, it has 3 Al at 2.58 to 2.85 Å and 1 As at 2.59 Å, and one As atom has moved 1.3 Å away from it. Stiff modes rule the phonons' mean energy, so the Huang–Rhys factor is a lower bound. In our tests in GaN, this method's emission peaks were 0.15 to 0.9 eV too low.", "With the Fermi level at the valence-band top, the formation energy is 6.99 eV at a charge of −2 and 9.42 eV at −3. By these runs those charges are never stable, and in a larger cell the defect may not keep them.", "The size correction reaches 2.0 eV in the first supercell, so the energy at a charge of +3 is less sure. Each charge's spin was chosen in PBEsol, at a k-point that splits degenerate levels, so a higher one may be the true one. Only its likeliest places were calculated, so a lower one may have been missed. At a charge of +1 it has pushed one As so far that it may have taken that atom's site, and left that atom as the interstitial. The two may then cost less apart. Only the nearest neighbours are listed, so longer bonds may be left out."]}, "run_times": {"this_property": ["Our DFT code, r²SCAN single point, 2 runs (8 atoms): 6 s (54 k-points) and 7 s (256 k-points) on 4 vCPUs (AMD EPYC).", "Our DFT code, r²SCAN single point with band energies, 3 runs (8 atoms): from 5 s (54 k-points, bands at 4 k-points) to 6 s (5×5×5 k-mesh, bands at 4 k-points) on 4 vCPUs (AMD EPYC), summing to 17 s.", "Our DFT code, HSE06 single point with band energies (8 atoms, 5×5×5 k-mesh, bands at 1 k-point): 32 s on 16 vCPUs (AMD EPYC).", "Our DFT code, r²SCAN DFPT Γ-point phonons, permittivity and Born charges with their ground state (8 atoms, 5×5×5 k-mesh, 5×5×5 k-mesh for the density and further k-points of its own for the field's response): 25 s on 16 vCPUs (AMD EPYC).", "pydefect, finite-size charge corrections, 64 runs: 2 to 3 s each on 4 vCPUs, summing to 2.3 min.", "Its runs, timed or not, include those on the perfect crystal, and any on an element, but not those behind its hull of competing phases."]}}